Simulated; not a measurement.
{"formula": "AgSbF6", "space_group": "Ia-3", "property": "point defect", "of": {"defect": "F vacancy"}, "method": {"name": "HSE06 supercell at one k-point, with the atoms held where r²SCAN left them after a search in PBEsol, and corrected for its size", "program": "VASP 6.6.1, with our DFT code for the band gap and the permittivities, and pydefect 0.10.1 for the correction", "known_error": "Seven anion vacancies' levels were 0.5 eV from measured ones on average."}, "notes": ["The remaining notes are on the crystal's structure and ground state.", "r²SCAN puts Cu's and Ag's filled d levels too high, so such a compound's gap is typically 1 to 2 eV too narrow, and can close.", "With spin–orbit coupling a gap in r²SCAN is usually too narrow, so it needn't be nearer the real one than the gap without."], "caution": "Some of these results are doubtful; see the notes after them.", "structure": {"cell": {"a": 9.72}, "sites": [["Ag", "8a", 0, 0, 0], ["Sb", "8b", 0.25, 0.25, 0.25], ["F", "48e", 0.1039, 0.1361, 0.3118]], "relaxed_in": "r²SCAN", "starting_structure": "a measured one from the Crystallography Open Database"}, "values": {"host_band_gap_eV": 3.73, "stable_charges": [1, 0, -1], "transition_levels": [{"charges": "+1/0", "above_valence_band_eV": 1.76, "below_conduction_band_eV": 1.97}, {"charges": "0/-1", "above_valence_band_eV": 2.13, "below_conduction_band_eV": 1.6}]}, "ground_state": {"method": "r²SCAN", "program": "our DFT code", "energy_above_hull_meV_per_atom": 0, "magnetic_order": "none"}, "notes_on_the_results": {"notes": ["Charges from +1 to −1 were calculated, in a supercell of 64 atoms whose images lie 9.7 Å apart. There, at one mean-value k-point, away from Γ, VASP relaxed five defect structures with PBEsol, and then, with r²SCAN, the best at each charge that the defect held. A relaxation stops, often at its first step in the second functional, once it is predicted to gain under 4 meV more in the first or 8 meV in the second, and that gain is counted. One that runs out of steps may have up to 50 meV left. The size correction (after Kumagai and Oba) uses a static permittivity taken as 10.2. In our DFT code's perturbation theory with r²SCAN a polar vibration is too near zero in frequency to fix the permittivity, and that vibration is taken as real and very soft.", "VASP then ran HSE06 on three of the defect's structures and on the perfect cell, with the atoms held. Those are the states that were stable in r²SCAN or might become so, and the hybrid hasn't tested any other charge. The valence-band top is the perfect cell's highest level, moved by r²SCAN's step from its k-point to the true top, and the gap of 3.7 eV is HSE06's by our DFT code. These values leave out spin–orbit coupling, which narrows the ground state's gap by 0.15 eV.", "As the Fermi level rises through the gap, the defect's charge goes from +1 to 0, then −1. (+1/0) lies 1.76 eV above the valence-band top and 1.97 eV below the conduction-band bottom. (0/−1) lies 2.13 eV above the valence-band top and 1.60 eV below the conduction-band bottom.", "Counting from the valence-band top, the study from r²SCAN's energies, in the same gap, has (+1/0) at 1.62 eV; (0/−1) at 2.13 eV.", "At a charge of +1, its nearest Sb (at first 1.90 Å away) moves about 0.35 Å outwards. At a charge of 0, with one unpaired electron and 37% of the atoms' spin on one Sb, its nearest Sb (at first 1.90 Å away) moves about 0.1 Å outwards. At a charge of −1, its nearest Sb (at first 1.90 Å away) moves about 0.2 Å inwards.", "At a charge of 0, HSE06 leaves a force of 0.8 eV/Å, net of any in the perfect cell, on an atom, so that state might gain up to some tenths of an eV by relaxing.", "HSE06 often makes so wide a gap too narrow, by a few tenths of an eV or, in the widest, by over 2 eV, so levels may lie further from one edge or both than is given, and one just inside the true gap may be missed.", "The remaining notes are on the crystal's structure and ground state.", "Learned potentials relaxed some other structures of this formula and put them higher, and DFT didn't calculate them, so one may still be lower.", "The ground state's band edges weren't searched for again with spin–orbit coupling, so its gap with that may be too wide."]}, "run_times": {"this_property": ["Our DFT code, r²SCAN single point (32 atoms, 5×5×5 k-mesh): 13 s on 16 vCPUs (Intel Xeon).", "Our DFT code, HSE06 single point (32 atoms, 3×3×3 k-mesh): 46 s on 16 vCPUs (Intel Xeon).", "Our DFT code, r²SCAN single point with band energies (32 atoms, 4×4×4 k-mesh, bands at 4 k-points): 21 s on 4 vCPUs (Intel Xeon).", "Our DFT code, r²SCAN DFPT Γ-point phonons, permittivity and Born charges with their ground state (32 atoms, 32 k-points, further k-points of its own for the field's response): 2.2 min on 16 vCPUs (AMD EPYC).", "pydefect, finite-size charge corrections, 6 runs: 2 to 3 s each on 4 vCPUs (AMD EPYC), summing to 14 s.", "Its runs, timed or not, include those on the perfect crystal, and the semilocal search for the defect's structures."]}}